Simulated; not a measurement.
{"formula": "La2RuC", "space_group": "Immm", "property": "Mössbauer parameters", "of": {"nucleus": "99Ru"}, "method": {"name": "r²SCAN+rVV10", "program": "dft", "known_error": "In our tests its isomer shifts missed 11 measured ones by 0.06 mm/s on average, of a range of 1.9."}, "notes": ["The parameters are for atoms at rest. Velocities are for the γ ray of 89.4 keV. The coupling is eQVzz, for the excited level's tabulated quadrupole moment Q of +231 mb (Stone, IAEA, INDC(NDS)-0833, 2021).", "The hyperfine field rests on the calculated magnetic order, leaves out its orbital and dipolar parts, which can be as large, and isn't given as a value. In our tests on two oxides, with parallel spins, it was 0.9 and 2.9 times the measured one.", "The isomer shift is against Ru metal, from the density at the nucleus by a straight line that is fitted to the measured shifts of 11 sites. Four of those are complex ions, which we calculated in salts of our own choice. We haven't compared this nucleus's calculated couplings with measured ones.", "The gradients are those of the magnetic state, whose order, uneven filling of the orbitals or slight distortion can give a site a gradient or an asymmetry that the structure's symmetry forbids.", "The remaining notes are on the crystal's structure and ground state.", "r²SCAN+rVV10 can give a metal moments that are too large, or that the real one lacks, and can choose the wrong order."], "values": {"sites": {"Ru": {"isomer_shift_mm_per_s": 0.07, "quadrupole_coupling_mm_per_s": -2.25, "Vzz_1e21_V_per_m2": -29.0, "asymmetry": 0.07, "Vzz_axis": "along b (towards a neighbouring C)", "contact_hyperfine_field_T": null}}}, "structure": {"cell": {"a": 3.746, "b": 3.9, "c": 14.362}, "sites": [["La", "4i", 0, 0, 0.3764], ["Ru", "2a", 0, 0, 0], ["C", "2d", 0.5, 0, 0.5]], "relaxed_in": "r²SCAN+rVV10", "starting_structure": "a calculated one from the Alexandria database"}, "ground_state": {"method": "r²SCAN+rVV10", "program": "dft", "energy_above_hull_meV_per_atom": 122, "magnetic_order": "antiferromagnetic"}, "notes_on_the_results": {"notes": ["At Ru the calculation gives a contact hyperfine field of size 5.9 T.", "By Löwdin's projections, Ru's d orbitals hold 7.14 electrons, and dxy + dx²−y² − (dxz + dyz)/2 − dz² is +0.51, with z along the axis of Vzz. These counts move charge from anions to cations, so they compare only between sites with like neighbours, and to about 0.03 electron. A positive imbalance makes Vzz more positive, but uneven p orbitals, which aren't counted, often outweigh it."]}, "run_times": {"this_property": ["r²SCAN+rVV10 single point with electric field gradients, 2 runs (8 atoms, spin-polarised): 50 s (864 k-points) and 72 s (1,800 k-points) on 16 vCPUs (AMD EPYC).", "r²SCAN+rVV10 single point (8 atoms, 462 k-points, spin-polarised): 35 s on 16 vCPUs (AMD EPYC).", "Together these used 42 vCPU-minutes."]}}